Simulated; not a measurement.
{"material": "amorphous Hf₀.₈Y₀.₂O₁.₃₈N₀.₃₅ on 4H-SiC", "family": "amorphous insulators on GaN and silicon carbide", "design": {"channel": "4H-SiC", "host": "Hf", "guest": "Y", "share": 0.2, "nitrogen": 0.2}, "what": "one cell of amorphous Hf₀.₈Y₀.₂O₁.₃₈N₀.₃₅", "formula": "Hf30Y7N13O51", "method": "Quenched from the melt with the learned potential PET-MAD, which also gave the vibrations, and relaxed with its cell in r²SCAN (our DFT code). The gap with vibrations is from one snapshot, so its difference from the gap at rest is noisy. A gap is at Γ. It passes over one filled level for every 20 anions, and up to as many empty ones that are spread over fewer than ten atoms. The optical permittivity is from r²SCAN in VASP.", "check_against_measurements": {"summary": "Barriers for holes were compared with 18 photoemission values from three groups, mostly of simple oxides on GaN. A change of insulator within one group's values was 0.63 eV off, against 1.03 eV for predicting no change, but among the metal oxides alone it was hardly better than predicting no change. Barriers for electrons failed the same check (1.6 eV off, no better than no change), and oxynitrides, the interface's own dipole and the other properties are unchecked.", "properties": {"barrier for holes": {"bar": "missed, with an error in a change of 0.63 eV, where 0.5 was allowed and predicting no change gives 1.03", "least_change_taken_as_resolved": "0.65 eV"}}, "failed": {"barrier for electrons": "an error in a change of 1.63 eV, against a bar of 0.50 and 1.60 for predicting no change"}}, "known_limit": "Against 12 measured cases on GaN and SiC, ten of this method's conduction edges were within about 0.8 eV, as often high as low. MgO's was about 3 eV too low, and that of an oxide of Al and Ti 1.5 eV too high. So a change in the barrier for electrons between insulators was no better than predicting none.", "caveats": ["By our own rule, a cell is partly crystallised if its cations' strongest Bragg peak is over half a perfect crystal's. Glassy ones have 0.15 to 0.4 of it, and some lie between.", "The hybrid's gaps of these glasses can miss those of real films by about 2 eV either way. Silica's is 9.9 eV against a measured 8.9 (Afanas'ev and Stesmans, 2000), and MgO's barriers on GaN are 2.3 eV for holes and 0.1 for electrons, against a measured 1.2 and 2.8 (Supardan and colleagues, 2019)."], "quench_ps": 13.8, "partly_crystallised": false, "density_g_cm3": 8.496, "optical_permittivity_zz": 4.703, "gap_ev": {"r2scan": 3.638, "hse06": 4.486, "dielectric_dependent_pbe0": 4.928, "dielectric_dependent_pbe0_with_vibrations": 4.744}, "cations": {"Hf": {"anions_around": 6.067, "median_bond_angstrom": 2.109}, "Y": {"anions_around": 6.429, "median_bond_angstrom": 2.287}}, "largest_force_left_ev_angstrom": 0.045, "structure_from_learned_potential": {"lattice_angstrom": [[11.135, 0.0, 0.0], [0.0, 11.135, 0.0], [0.0, 0.0, 11.135]], "sites_fractional": [["O", 0.9591, 0.3171, 0.5334], ["Hf", 0.6454, 0.9145, 0.5828], ["Hf", 0.0808, 0.1722, 0.5795], ["O", 0.607, 0.0789, 0.9293], ["Hf", 0.1312, 0.0982, 0.2907], ["N", 0.8988, 0.3881, 0.7954], ["O", 0.069, 0.5842, 0.773], ["Hf", 0.5482, 0.4298, 0.7968], ["O", 0.9705, 0.5812, 0.3104], ["O", 0.0317, 0.1176, 0.7478], ["Hf", 0.1733, 0.3728, 0.0756], ["O", 0.3819, 0.4197, 0.3704], ["O", 0.2294, 0.2577, 0.6422], ["O", 0.8991, 0.3435, 0.3047], ["Y", 0.5618, 0.7191, 0.3651], ["Hf", 0.0553, 0.6186, 0.1529], ["O", 0.8827, 0.6483, 0.0739], ["O", 0.4494, 0.3212, 0.9292], ["Hf", 0.8715, 0.9365, 0.3949], ["O", 0.0747, 0.5239, 0.0003], ["N", 0.6027, 0.5735, 0.8935], ["Hf", 0.8496, 0.6729, 0.4152], ["N", 0.2942, 0.102, 0.8895], ["O", 0.3501, 0.9214, 0.709], ["N", 0.467, 0.1749, 0.421], ["O", 0.3576, 0.4892, 0.7523], ["O", 0.0586, 0.7991, 0.1095], ["O", 0.2388, 0.6765, 0.1567], ["O", 0.849, 0.1412, 0.8876], ["O", 0.8651, 0.8043, 0.2679], ["Hf", 0.6949, 0.1407, 0.7802], ["Y", 0.3286, 0.4285, 0.5637], ["Hf", 0.3228, 0.2626, 0.8141], ["N", 0.4569, 0.2825, 0.6735], ["O", 0.4518, 0.6244, 0.2321], ["O", 0.2313, 0.7591, 0.3598], ["O", 0.7488, 0.254, 0.1052], ["Hf", 0.9959, 0.7089, 0.6688], ["O", 0.6912, 0.3158, 0.4053], ["Hf", 0.5838, 0.2417, 0.0285], ["O", 0.2753, 0.2435, 0.1657], ["O", 0.9597, 0.9842, 0.0068], ["N", 0.7339, 0.8129, 0.4635], ["O", 0.3231, 0.8947, 0.0532], ["Hf", 0.8794, 0.8361, 0.0898], ["Hf", 0.5937, 0.9551, 0.0734], ["N", 0.4935, 0.1087, 0.1439], ["Y", 0.903, 0.5561, 0.8987], ["Hf", 0.4233, 0.2789, 0.2735], ["Hf", 0.2087, 0.8574, 0.1968], ["O", 0.188, 0.0319, 0.5318], ["Hf", 0.2973, 0.5852, 0.3207], ["Y", 0.375, 0.0805, 0.6002], ["O", 0.9512, 0.0746, 0.4986], ["Hf", 0.3152, 0.0794, 0.0697], ["O", 0.8382, 0.6805, 0.761], ["O", 0.2944, 0.7082, 0.8858], ["Hf", 0.8884, 0.1391, 0.0921], ["Y", 0.4252, 0.6605, 0.038], ["O", 0.647, 0.4352, 0.6394], ["N", 0.019, 0.2612, 0.047], ["O", 0.7302, 0.056, 0.4235], ["N", 0.9735, 0.8042, 0.5071], ["Hf", 0.8298, 0.4107, 0.6348], ["Hf", 0.8429, 0.2064, 0.4181], ["O", 0.5477, 0.3573, 0.1729], ["O", 0.3073, 0.491, 0.0117], ["Hf", 0.1458, 0.8584, 0.4835], ["O", 0.9017, 0.5633, 0.5555], ["Hf", 0.5881, 0.2542, 0.5477], ["Hf", 0.6631, 0.734, 0.8381], ["O", 0.7615, 0.2296, 0.6195], ["Hf", 0.0029, 0.2598, 0.8633], ["Hf", 0.0531, 0.4225, 0.3778], ["Hf", 0.4697, 0.0075, 0.3304], ["O", 0.9249, 0.1061, 0.2708], ["O", 0.1447, 0.0403, 0.1222], ["N", 0.1573, 0.467, 0.2309], ["O", 0.5477, 0.8724, 0.2317], ["Hf", 0.9111, 0.966, 0.8339], ["O", 0.1788, 0.5113, 0.4722], ["N", 0.4713, 0.8993, 0.4883], ["Hf", 0.4033, 0.7752, 0.6114], ["N", 0.2969, 0.0073, 0.29], ["N", 0.5707, 0.7804, 0.688], ["O", 0.7713, 0.9778, 0.7178], ["O", 0.7079, 0.586, 0.3418], ["Hf", 0.2235, 0.5484, 0.8609], ["O", 0.6622, 0.3009, 0.8627], ["O", 0.5789, 0.0852, 0.6402], ["O", 0.0398, 0.8522, 0.7829], ["O", 0.5593, 0.8078, 0.9764], ["Y", 0.7286, 0.4177, 0.2437], ["O", 0.1712, 0.3503, 0.8713], ["O", 0.7985, 0.8426, 0.9225], ["Y", 0.2335, 0.8938, 0.8539], ["O", 0.7604, 0.981, 0.1249], ["O", 0.1298, 0.2464, 0.3971], ["O", 0.4096, 0.6352, 0.4855], ["O", 0.2008, 0.754, 0.6195], ["O", 0.069, 0.9318, 0.3242]]}, "structure_after_r2scan": {"lattice_angstrom": [[11.081, -0.346, 0.129], [-0.346, 11.126, 0.261], [0.129, 0.261, 11.076]], "sites_fractional": [["O", 0.9606, 0.3161, 0.5316], ["Hf", 0.6442, 0.9173, 0.5834], ["Hf", 0.0841, 0.1683, 0.5711], ["O", 0.5853, 0.0815, 0.9394], ["Hf", 0.121, 0.1108, 0.2541], ["N", 0.9035, 0.3877, 0.8039], ["O", 0.0754, 0.5974, 0.7783], ["Hf", 0.5574, 0.4423, 0.779], ["O", 0.9731, 0.5818, 0.3102], ["O", 0.02, 0.126, 0.7478], ["Hf", 0.1749, 0.3709, 0.0786], ["O", 0.3785, 0.4192, 0.3624], ["O", 0.2194, 0.2739, 0.6395], ["O", 0.8995, 0.3431, 0.3002], ["Y", 0.5672, 0.7166, 0.3722], ["Hf", 0.0635, 0.6176, 0.1476], ["O", 0.8885, 0.6392, 0.0797], ["O", 0.414, 0.2754, 0.9599], ["Hf", 0.8717, 0.937, 0.3954], ["O", 0.0779, 0.5185, 0.0016], ["N", 0.6036, 0.5691, 0.8989], ["Hf", 0.855, 0.6737, 0.4186], ["N", 0.2899, 0.0942, 0.852], ["O", 0.3446, 0.8979, 0.7239], ["N", 0.4585, 0.174, 0.4294], ["O", 0.3655, 0.4987, 0.7464], ["O", 0.0694, 0.8002, 0.0987], ["O", 0.2511, 0.6824, 0.1434], ["O", 0.8381, 0.1395, 0.8967], ["O", 0.8598, 0.8032, 0.2678], ["Hf", 0.6875, 0.1385, 0.7893], ["Y", 0.3342, 0.4354, 0.5551], ["Hf", 0.3171, 0.2677, 0.8035], ["N", 0.4587, 0.2958, 0.6724], ["O", 0.4605, 0.6269, 0.2307], ["O", 0.2266, 0.7559, 0.3452], ["O", 0.7519, 0.2634, 0.1036], ["Hf", 0.009, 0.7196, 0.661], ["O", 0.6929, 0.3143, 0.4074], ["Hf", 0.5831, 0.2507, 0.0379], ["O", 0.2695, 0.2366, 0.1697], ["O", 0.9622, 0.988, 0.0061], ["N", 0.735, 0.8108, 0.4713], ["O", 0.3601, 0.9162, 0.0501], ["Hf", 0.8852, 0.8309, 0.0898], ["Hf", 0.5744, 0.9474, 0.0788], ["N", 0.4908, 0.117, 0.1578], ["Y", 0.906, 0.5593, 0.8984], ["Hf", 0.4194, 0.2775, 0.2768], ["Hf", 0.2241, 0.865, 0.1837], ["O", 0.1855, 0.0284, 0.5548], ["Hf", 0.2979, 0.5894, 0.3134], ["Y", 0.3673, 0.0659, 0.6288], ["O", 0.9406, 0.0734, 0.5051], ["Hf", 0.336, 0.1019, 0.0359], ["O", 0.8408, 0.6779, 0.7552], ["O", 0.3019, 0.7067, 0.8872], ["Hf", 0.8678, 0.1329, 0.0933], ["Y", 0.4384, 0.6468, 0.0339], ["O", 0.6678, 0.4564, 0.639], ["N", 0.0266, 0.2408, 0.0579], ["O", 0.7199, 0.0547, 0.436], ["N", 0.9781, 0.8119, 0.4974], ["Hf", 0.8425, 0.4097, 0.6395], ["Hf", 0.8403, 0.2053, 0.4213], ["O", 0.5515, 0.3654, 0.1743], ["O", 0.3139, 0.4848, 0.0062], ["Hf", 0.1579, 0.8746, 0.4582], ["O", 0.9207, 0.5638, 0.5548], ["Hf", 0.5835, 0.2466, 0.548], ["Hf", 0.6714, 0.7319, 0.8353], ["O", 0.7557, 0.2343, 0.6283], ["Hf", 0.0029, 0.2574, 0.8678], ["Hf", 0.0501, 0.4253, 0.3796], ["Hf", 0.4556, 0.0088, 0.3413], ["O", 0.9125, 0.1041, 0.2707], ["O", 0.1749, 0.0301, 0.0983], ["N", 0.1595, 0.4686, 0.2281], ["O", 0.5331, 0.8766, 0.2467], ["Hf", 0.9126, 0.9699, 0.8325], ["O", 0.1823, 0.5098, 0.4669], ["N", 0.4658, 0.899, 0.502], ["Hf", 0.3977, 0.765, 0.6216], ["N", 0.2783, 0.999, 0.3129], ["N", 0.5681, 0.7719, 0.6911], ["O", 0.7594, 0.9767, 0.7318], ["O", 0.7088, 0.585, 0.351], ["Hf", 0.2275, 0.5483, 0.857], ["O", 0.642, 0.3032, 0.8593], ["O", 0.5703, 0.0836, 0.6531], ["O", 0.0399, 0.8615, 0.7784], ["O", 0.5737, 0.8025, 0.9802], ["Y", 0.7358, 0.4279, 0.2456], ["O", 0.1705, 0.3509, 0.8724], ["O", 0.8147, 0.8266, 0.9228], ["Y", 0.2245, 0.8868, 0.8699], ["O", 0.7507, 0.9707, 0.1144], ["O", 0.1201, 0.2356, 0.3857], ["O", 0.4075, 0.6327, 0.486], ["O", 0.1939, 0.7574, 0.5997], ["O", 0.0584, 0.9421, 0.3084]]}, "run_times": ["r²SCAN and HSE06 on the channel's crystal in our DFT code (8 atoms): 8 s on 16 vCPUs (Intel Xeon).", "melt, quench and vibrations of the glass with PET-MAD, 6 runs (101 atoms): 1,137 to 1,659 s each on 4 vCPUs (AMD EPYC, Intel Xeon).", "r²SCAN relaxation of the glass in our DFT code, 6 runs (101 atoms): 248 to 1,466 s each on 16 vCPUs (Intel Xeon).", "levels of the glass in our DFT code, once with HSE06 and twice with dielectric-dependent PBE0, 6 runs (101 atoms): 626 to 1,851 s each on 16 vCPUs (Intel Xeon).", "melt and quench of the insulator on the channel with PET-MAD, 10 runs (274 atoms): 930 to 1,544 s each on 16 vCPUs (AMD EPYC, Intel Xeon).", "r²SCAN relaxation of the stack in our DFT code, 10 runs (370 atoms): 264 to 999 s each on 16 vCPUs (Intel Xeon)."]}